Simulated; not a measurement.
{"formula": "Sr2IrCuIn4", "space_group": "Amm2", "property": "Bader charges", "method": {"name": "r²SCAN, with Bader's analysis of the density", "program": "our DFT code", "known_error": "In our tests on over 100 crystals, our DFT code's and VASP's mean charges of an element differed by 0.01 e in the median, and by about 0.3 e at most, in perchlorates, where our DFT code's match a calculation with all the electrons."}, "notes": ["Sites are numbered by element in the order of the structure's list, and are given only where an element's atoms differ by 0.05 e or more.", "A Bader charge is not an oxidation state: in a salt it's usually smaller, and in an alloy it also counts how the atoms share the space.", "Our own script averages the atoms' charges, and gives any maximum of the density on a bond between two like atoms of a non-metal or metalloid to those atoms.", "Electrons between the atoms, as in an electride, count as an atom's unless the density has a maximum there.", "The values leave out spin–orbit coupling."], "values": {"mean_charges_e": {"Sr": 1.35, "Ir": -1.5, "Cu": -0.71, "In": -0.12}, "charges_of_unlike_sites_e": {"In1": -0.03, "In2": -0.21}, "mean_basin_volumes_Å3": {"Sr": 19.9, "Ir": 27.9, "Cu": 19.9, "In": 26.7}}, "structure": {"cell": {"a": 7.803, "b": 4.443, "c": 11.204}, "sites": [["Sr", "2a", 0, 0, 0], ["Sr", "2b", 0.5, 0, 0.1142], ["Ir", "2a", 0, 0, 0.2769], ["Cu", "2b", 0.5, 0, 0.8349], ["In", "4c", 0.1969, 0, 0.7162], ["In", "4c", 0.3064, 0, 0.4017]], "relaxed_in": "r²SCAN", "starting_structure": "a calculated one from the Open Quantum Materials Database"}, "ground_state": {"method": "r²SCAN", "program": "our DFT code", "energy_above_hull_meV_per_atom": 38, "magnetic_order": "none"}, "run_times": {"this_property": ["Our DFT code, r²SCAN single point with Bader charges (8 atoms, 540 k-points): 57 s on 4 vCPUs (AMD EPYC)."]}}